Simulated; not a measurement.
{"layers_of": "CH", "formula": "CH", "series": "Only the coverage changes.", "face": "Rh(100)", "about": "Part of a network of reactions for the thermal atomic layer deposition of Rh on itself. The slab was cut from the crystal at rev-vdW-DF2's lattice (a = 3.811 Å), and is 7.6 Å thick, with its lowest 60% of atoms held. In rev-vdW-DF2 its surface energy is 14% above that of the lowest face that was tried, (111). In rev-vdW-DF2's tests of this slab with Cl, CO and an adatom, a finer k-mesh than the energies' moved an energy of adsorption by up to 0.01 eV (0.6%), a wider cell (where the site was the same) by 0.007 eV (0.4%), and more held layers by 0.02 eV (1.1%), where the percentages are of those energies' mean size.", "method": "Plane-wave PAW DFT in our DFT code. rev-vdW-DF2 made the structures and vibrations, from starts that learned potentials proposed, and r²SCAN+rVV10, optB88-vdW and RPBE are single points on those structures. optB88-vdW is close kin to rev-vdW-DF2, so their agreement shows little. RPBE has no dispersion, so it binds large fragments too weakly, to the slab and to each other. A star marks what is adsorbed. Energies are electronic, with no zero-point energy unless they say so. PET-MAD ran with D3 dispersion. The slab is Rh80, with its lowest 48 atoms held, in a cell of 1.16 nm² by 22.5 Å, with a dipole correction. Its k-mesh is 2×2 shifted for structures and 3×3 for energies, which are extrapolated from a Gaussian smearing of 0.2 eV. Each energy had a search for lower electronic states. rev-vdW-DF2's also tested for a magnet, and the other methods have spin only where it found one. Each layer is the lowest that was found with every copy whole and touching the slab, and with no atom of the slab over about 1.8 Å from its site. It has to repeat with the cell, so an order that doesn't fit is missed. Copies may not come within bonding distance, of about 1.25 single bonds, except by metal, Si or B atoms, or as bare P. Nothing here tests a layer against breaking up, or against a compound of the film.", "known_errors": ["Against 9 binding energies of H, O and small molecules on Ru, Rh and Ir, derived from measurements, the mean absolute error was 0.33 eV (29% of the mean size) in rev-vdW-DF2, 0.49 (43%) in r²SCAN+rVV10, 0.33 (29%) in optB88-vdW and 0.29 (25%) in RPBE. In rev-vdW-DF2, all of them were too strong. RPBE's error is mostly that of NH₃ and two alkanes, which it binds too weakly or not at all. In rev-vdW-DF2, 7 differences between them of over 0.2 eV (0.61 on average) were 25% off, and 100% had the right sign. So rev-vdW-DF2 missed our pass mark (0.2 eV and 25%, with differences under 50% off and 85% right in sign). Trends between faces are barely tested. No measured case had a halogen, a precursor or a large ligand, or was on Mo or a compound.", "Against the 7 densest layers seen in vacuum on Ru and Rh, the mean absolute error was 0.10 of a layer (17% of the mean size) in rev-vdW-DF2, 0.14 (23%) in r²SCAN+rVV10, 0.10 (17%) in optB88-vdW and 0.08 (14%) in RPBE. Ours end where one more molecule binds by under 30 kT, partly at assumed temperatures, and Cl's and Br's were 56% and 31% too dense in rev-vdW-DF2, though slow sticking may limit the measured ones. Against 2 measured falls of binding with coverage on Ru, the mean absolute error was 0.18 eV (41% of the mean size) in rev-vdW-DF2, 0.15 (34%) in r²SCAN+rVV10, 0.18 (40%) in optB88-vdW and 0.07 (16%) in RPBE. So rev-vdW-DF2 met our pass mark (20% in the layers, and 0.2 eV and 50% in the falls). No measured case was of a large ligand, or on Mo or a compound.", "For 42 random fragments and faces, a search twice as long from another seed differed by 0.010 eV a copy on average over 216 counts (4% of their mean change with coverage), and 0.24 at worst, where no atom of the slab had moved by over 0.8 Å. Where one had, it was 0.037 eV a copy on average over 69 counts (11% of their mean change with coverage), and 0.23 at worst.", "In 54 random cases with no spin in the narrower cells, VASP's r²SCAN+rVV10 gave the changes in a copy's mean energy with coverage within 0.011 eV of this program's on average (2.4% of their mean size), and 0.05 eV at worst."], "search": "At each count the learned potential PET-MAD began 64 to 96 relaxations, of ordered and random arrangements and of changes to the lowest. Another learned potential also ranked the lowest, with short anneals. DFT relaxed up to 4 of each count, and a lower one may exist.", "reaction": "CH4(g) → CH* + 1.5 H2(g)", "how_to_read": "A further copy's energy is the mean for those added since the row before. Structures have z from the clean slab's highest atom. Distances between copies leave out H. Only the last listed copy vibrates, with everything else still, and it needn't be a typical one.", "clean_face_in_rev-vdW-DF2": {"sides_Å": [[10.78, 0.0], [0.0, 10.78]], "repeats_of_its_smallest_cell": 16, "work_function_eV": 5.37, "highest_atoms_Å": "Rh 1.35 1.35 -1.82; Rh 1.35 4.04 -1.82; Rh 1.35 6.74 -1.82; Rh 1.35 9.43 -1.82; Rh 4.04 1.35 -1.82; Rh 4.04 4.04 -1.82; Rh 4.04 6.74 -1.82; Rh 4.04 9.43 -1.82; Rh 6.74 1.35 -1.82; Rh 6.74 4.04 -1.82; Rh 6.74 6.74 -1.82; Rh 6.74 9.43 -1.82; Rh 9.43 1.35 -1.82; Rh 9.43 4.04 -1.82; Rh 9.43 6.74 -1.82; Rh 9.43 9.43 -1.82; Rh 0.00 0.00 0.00; Rh 0.00 2.70 0.00; Rh 0.00 5.39 0.00; Rh 0.00 8.09 0.00; Rh 2.70 0.00 0.00; Rh 2.70 2.70 0.00; Rh 2.70 5.39 0.00; Rh 2.70 8.09 0.00; Rh 5.39 0.00 0.00; Rh 5.39 2.70 0.00; Rh 5.39 5.39 0.00; Rh 5.39 8.09 0.00; Rh 8.09 0.00 0.00; Rh 8.09 2.69 0.00; Rh 8.08 5.39 0.00; Rh 8.09 8.09 0.00"}, "layers": [{"copies": 1, "per_nm²": 0.9, "each_further_copy_eV": {"rev-vdW-DF2": 0.31, "r²SCAN+rVV10": 0.29, "optB88-vdW": 0.41, "RPBE": 0.75, "range": "0.46 eV, 105% of their mean size (0.12 eV without RPBE)", "signs": "agree"}, "in_rev-vdW-DF2": {"copies_by_their_bonds": {"C to 4 Rh": 1}, "bonds_to_the_slab_Å": {"C–Rh": "2.09"}, "mean_bader_charge_e": -0.4, "work_function_eV": 5.26, "largest_move_of_a_slab_atom_Å": 0.07, "the_last_copy's_wavenumbers_cm-1": "390 390 440 690 692 2878", "structure_Å": "C 9.43 9.43 0.96; H 9.43 9.43 2.07"}}, {"copies": 4, "per_nm²": 3.4, "each_further_copy_eV": {"rev-vdW-DF2": 0.29, "r²SCAN+rVV10": 0.28, "optB88-vdW": 0.39, "RPBE": 0.74, "range": "0.46 eV, 108% of their mean size (0.11 eV without RPBE)", "signs": "agree"}, "mean_of_all_copies_eV": {"rev-vdW-DF2": 0.3, "r²SCAN+rVV10": 0.28, "optB88-vdW": 0.39, "RPBE": 0.74}, "in_rev-vdW-DF2": {"copies_by_their_bonds": {"C to 4 Rh": 4}, "bonds_to_the_slab_Å": {"C–Rh": "2.08"}, "to_the_nearest_other_copy_Å": "3.81", "mean_bader_charge_e": -0.41, "work_function_eV": 4.88, "largest_move_of_a_slab_atom_Å": 0.14, "the_last_copy's_wavenumbers_cm-1": "397 431 433 688 689 2881", "structure_Å": "C 1.35 1.35 0.96; H 1.35 1.35 2.07; C 9.43 9.43 0.96; H 9.43 9.43 2.07; C 6.74 6.74 0.96; H 6.74 6.74 2.07; C 4.04 4.04 0.96; H 4.04 4.04 2.07"}}, {"copies": 6, "per_nm²": 5.2, "each_further_copy_eV": {"rev-vdW-DF2": 0.39, "r²SCAN+rVV10": 0.4, "optB88-vdW": 0.49, "RPBE": 0.85, "range": "0.46 eV, 86% of their mean size (0.10 eV without RPBE)", "signs": "agree"}, "mean_of_all_copies_eV": {"rev-vdW-DF2": 0.33, "r²SCAN+rVV10": 0.32, "optB88-vdW": 0.43, "RPBE": 0.78}, "in_rev-vdW-DF2": {"copies_by_their_bonds": {"C to 4 Rh": 6}, "bonds_to_the_slab_Å": {"C–Rh": "2.07 to 2.09"}, "to_the_nearest_other_copy_Å": "3.81", "mean_bader_charge_e": -0.42, "work_function_eV": 4.66, "largest_move_of_a_slab_atom_Å": 0.13, "the_last_copy's_wavenumbers_cm-1": "420 431 437 682 685 2886", "structure_Å": "C 4.04 9.43 0.95; H 4.04 9.43 2.06; C 4.04 4.04 0.95; H 4.04 4.04 2.06; C 9.43 4.04 0.95; H 9.43 4.04 2.06; C 9.43 9.43 0.95; H 9.43 9.43 2.06; C 6.74 1.35 0.96; H 6.74 1.35 2.07; C 1.35 6.74 0.96; H 1.35 6.74 2.07"}}, {"copies": 8, "per_nm²": 6.9, "each_further_copy_eV": {"rev-vdW-DF2": 0.44, "r²SCAN+rVV10": 0.46, "optB88-vdW": 0.53, "RPBE": 0.91, "range": "0.47 eV, 80% of their mean size (0.09 eV without RPBE)", "signs": "agree"}, "mean_of_all_copies_eV": {"rev-vdW-DF2": 0.36, "r²SCAN+rVV10": 0.36, "optB88-vdW": 0.45, "RPBE": 0.81}, "in_rev-vdW-DF2": {"copies_by_their_bonds": {"C to 4 Rh": 8}, "bonds_to_the_slab_Å": {"C–Rh": "2.08"}, "to_the_nearest_other_copy_Å": "3.81", "mean_bader_charge_e": -0.43, "work_function_eV": 4.42, "largest_move_of_a_slab_atom_Å": 0.12, "the_last_copy's_wavenumbers_cm-1": "413 429 433 669 671 2890", "structure_Å": "C 4.04 1.35 0.95; H 4.04 1.35 2.06; C 9.43 1.35 0.95; H 9.43 1.35 2.06; C 9.43 6.74 0.95; H 9.43 6.74 2.06; C 6.74 4.04 0.95; H 6.74 4.04 2.06; C 1.35 9.43 0.95; H 1.35 9.43 2.06; C 4.04 6.74 0.95; H 4.04 6.74 2.06; C 6.74 9.43 0.95; H 6.74 9.43 2.06; C 1.35 4.04 0.95; H 1.35 4.04 2.06"}}, {"copies": 9, "per_nm²": 7.7, "each_further_copy_eV": {"rev-vdW-DF2": 1.36, "r²SCAN+rVV10": 1.45, "optB88-vdW": 1.43, "RPBE": 1.85, "range": "0.49 eV, 32% of their mean size (0.09 eV without RPBE)", "signs": "agree"}, "mean_of_all_copies_eV": {"rev-vdW-DF2": 0.47, "r²SCAN+rVV10": 0.48, "optB88-vdW": 0.56, "RPBE": 0.93}, "in_rev-vdW-DF2": {"copies_by_their_bonds": {"C to 4 Rh": 9}, "bonds_to_the_slab_Å": {"C–Rh": "2.04 to 2.14"}, "to_the_nearest_other_copy_Å": "2.80 to 3.75", "mean_bader_charge_e": -0.41, "work_function_eV": 4.33, "largest_move_of_a_slab_atom_Å": 0.19, "the_last_copy's_wavenumbers_cm-1": "395 425 470 696 752 2907", "structure_Å": "C 4.04 9.43 1.10; H 4.04 9.43 2.20; C 9.43 1.36 0.95; H 9.43 1.36 2.06; C 1.34 4.04 0.95; H 1.34 4.04 2.06; C 4.04 6.63 1.00; H 4.04 6.65 2.11; C 9.43 6.73 0.95; H 9.43 6.73 2.06; C 6.84 9.43 1.00; H 6.82 9.43 2.11; C 4.04 1.45 1.00; H 4.04 1.43 2.11; C 6.75 4.04 0.95; H 6.75 4.04 2.06; C 1.24 9.43 1.00; H 1.26 9.43 2.11"}}, {"copies": 10, "per_nm²": 8.6, "each_further_copy_eV": {"rev-vdW-DF2": 1.4, "r²SCAN+rVV10": 1.51, "optB88-vdW": 1.47, "RPBE": 1.9, "range": "0.50 eV, 32% of their mean size (0.11 eV without RPBE)", "signs": "agree"}, "mean_of_all_copies_eV": {"rev-vdW-DF2": 0.56, "r²SCAN+rVV10": 0.58, "optB88-vdW": 0.65, "RPBE": 1.03}, "in_rev-vdW-DF2": {"copies_by_their_bonds": {"C to 4 Rh": 10}, "bonds_to_the_slab_Å": {"C–Rh": "2.04 to 2.14"}, "to_the_nearest_other_copy_Å": "2.79", "mean_bader_charge_e": -0.39, "work_function_eV": 4.24, "largest_move_of_a_slab_atom_Å": 0.19, "the_last_copy's_wavenumbers_cm-1": "439 440 479 852 853 2925", "structure_Å": "C 4.04 1.44 1.01; H 4.04 1.43 2.11; C 9.43 1.25 1.01; H 9.43 1.27 2.11; C 9.43 6.83 1.01; H 9.43 6.82 2.11; C 6.64 4.04 1.01; H 6.66 4.04 2.11; C 1.25 9.43 1.01; H 1.27 9.43 2.11; C 4.04 6.64 1.01; H 4.04 6.66 2.11; C 6.83 9.43 1.01; H 6.82 9.43 2.11; C 1.44 4.04 1.01; H 1.43 4.04 2.11; C 4.04 9.43 1.10; H 4.04 9.43 2.20; C 9.43 4.04 1.10; H 9.43 4.04 2.20"}}, {"copies": 12, "per_nm²": 10.3, "each_further_copy_eV": {"rev-vdW-DF2": 1.55, "r²SCAN+rVV10": 1.69, "optB88-vdW": 1.61, "RPBE": 2.05, "range": "0.50 eV, 29% of their mean size (0.14 eV without RPBE)", "signs": "agree"}, "mean_of_all_copies_eV": {"rev-vdW-DF2": 0.73, "r²SCAN+rVV10": 0.77, "optB88-vdW": 0.81, "RPBE": 1.2}, "in_rev-vdW-DF2": {"copies_by_their_bonds": {"C to 4 Rh": 12}, "bonds_to_the_slab_Å": {"C–Rh": "2.02 to 2.23"}, "to_the_nearest_other_copy_Å": "2.80", "mean_bader_charge_e": -0.37, "work_function_eV": 4.09, "largest_move_of_a_slab_atom_Å": 0.27, "the_last_copy's_wavenumbers_cm-1": "369 418 473 772 786 2926", "structure_Å": "C 1.45 6.84 1.07; H 1.40 6.79 2.18; C 1.35 1.23 1.11; H 1.34 1.29 2.21; C 6.62 6.74 1.11; H 6.68 6.73 2.21; C 4.16 1.35 1.11; H 4.10 1.34 2.21; C -1.23 9.43 1.11; H -1.29 9.44 2.21; C 1.23 4.04 1.11; H 1.29 4.05 2.21; C 6.84 3.94 1.07; H 6.79 3.99 2.18; C 6.74 9.55 1.11; H 6.73 9.49 2.21; C 9.33 1.45 1.07; H 9.38 1.40 2.18; C 9.43 6.62 1.11; H 9.44 6.68 2.21; C 4.04 4.16 1.11; H 4.05 4.10 2.21; C 3.94 9.33 1.07; H 3.99 9.38 2.18"}}, {"copies": 14, "per_nm²": 12.0, "each_further_copy_eV": {"rev-vdW-DF2": 2.1, "r²SCAN+rVV10": 2.31, "optB88-vdW": 2.18, "RPBE": 2.63, "range": "0.53 eV, 23% of their mean size (0.21 eV without RPBE)", "signs": "agree"}, "mean_of_all_copies_eV": {"rev-vdW-DF2": 0.92, "r²SCAN+rVV10": 0.99, "optB88-vdW": 1.01, "RPBE": 1.4}, "in_rev-vdW-DF2": {"copies_by_their_bonds": {"C to 4 Rh": 14}, "bonds_to_the_slab_Å": {"C–Rh": "2.06 to 2.19"}, "to_the_nearest_other_copy_Å": "2.70 to 2.82", "mean_bader_charge_e": -0.35, "work_function_eV": 3.96, "largest_move_of_a_slab_atom_Å": 0.26, "the_last_copy's_wavenumbers_cm-1": "412 444 486 852 875 2946", "structure_Å": "C 4.17 1.35 1.14; H 4.10 1.35 2.24; C 1.35 1.35 1.19; H 1.35 1.35 2.29; C 1.35 4.17 1.14; H 1.35 4.10 2.24; C 3.91 6.74 1.14; H 3.99 6.74 2.24; C 9.56 6.74 1.14; H 9.49 6.74 2.24; C 6.74 9.56 1.14; H 6.74 9.49 2.24; C 9.43 9.43 1.15; H 9.43 9.43 2.25; C 4.04 4.04 1.15; H 4.04 4.04 2.25; C 6.74 3.91 1.14; H 6.74 3.99 2.24; C 1.35 9.30 1.14; H 1.35 9.38 2.24; C 6.74 6.74 1.19; H 6.74 6.74 2.29; C 9.30 1.35 1.14; H 9.38 1.35 2.24; C 4.04 9.43 1.15; H 4.04 9.43 2.25; C 9.43 4.04 1.15; H 9.43 4.04 2.25"}}, {"copies": 16, "per_nm²": 13.8, "each_further_copy_eV": {"rev-vdW-DF2": 2.46, "r²SCAN+rVV10": 2.73, "optB88-vdW": 2.57, "RPBE": 3.04, "range": "0.58 eV, 21% of their mean size (0.27 eV without RPBE)", "signs": "agree"}, "mean_of_all_copies_eV": {"rev-vdW-DF2": 1.11, "r²SCAN+rVV10": 1.2, "optB88-vdW": 1.2, "RPBE": 1.61}, "in_rev-vdW-DF2": {"copies_by_their_bonds": {"C to 4 Rh": 16}, "bonds_to_the_slab_Å": {"C–Rh": "2.12"}, "to_the_nearest_other_copy_Å": "2.69 to 2.70", "mean_bader_charge_e": -0.34, "work_function_eV": 3.83, "largest_move_of_a_slab_atom_Å": 0.25, "the_last_copy's_wavenumbers_cm-1": "411 412 479 862 863 2945", "structure_Å": "C 6.74 9.43 1.18; H 6.74 9.43 2.28; C 4.04 9.43 1.18; H 4.04 9.43 2.28; C 9.43 4.04 1.18; H 9.43 4.04 2.28; C 4.04 4.04 1.18; H 4.04 4.04 2.28; C 9.43 9.43 1.18; H 9.43 9.43 2.28; C 1.35 6.74 1.18; H 1.35 6.74 2.28; C 6.74 1.35 1.18; H 6.74 1.35 2.28; C 4.04 1.35 1.18; H 4.04 1.35 2.28; C 9.43 1.35 1.18; H 9.43 1.35 2.28; C 1.35 9.43 1.18; H 1.35 9.43 2.28; C 1.35 4.04 1.18; H 1.35 4.04 2.28; C 1.35 1.35 1.18; H 1.35 1.35 2.28; C 6.74 6.74 1.18; H 6.74 6.74 2.28; C 9.43 6.74 1.18; H 9.43 6.74 2.28; C 6.74 4.04 1.18; H 6.74 4.04 2.28; C 4.04 6.74 1.18; H 4.04 6.74 2.28"}}], "denser_layers": "With 17 copies PET-MAD's relaxations left no such layer: two copies came within bonding distance (32 starts). DFT didn't try that count. So the last row is where the search ended, and a real layer may saturate before or after it.", "whether_the_methods_agree_on_further_copies": {"margin_eV": 0.05, "on_each_member's_sign": {"agree": 9, "disagree": 0}, "on_each_pair's_order": {"agree": 33, "disagree": 0, "too_close_to_tell": 3}}, "run_times": ["a search for a fragment's layers with the learned potential PET-MAD (116 atoms): 1,925 s on 16 vCPUs (AMD EPYC).", "anneals by molecular dynamics, and relaxations with a learned potential, and not DFT, 9 runs (82 to 112 atoms): 92 to 186 s each on one shared H100.", "relaxations with a learned potential, and not DFT, 9 runs (82 to 112 atoms): 1 to 2 s each on one shared H100.", "rev-vdW-DF2 relaxation of a slab in our DFT code, 28 runs (80 to 112 atoms): 48 to 222 s each on 16 vCPUs (AMD EPYC, Intel Xeon).", "rev-vdW-DF2 single point on a slab in our DFT code, with a search for lower electronic states, 11 runs (80 to 112 atoms): 26 to 1,155 s each on 16 vCPUs (AMD EPYC, Intel Xeon).", "r²SCAN+rVV10 single point on a slab in our DFT code, with a search for lower electronic states, 10 runs (80 to 112 atoms): 167 to 485 s each on 16 vCPUs (AMD EPYC, Intel Xeon).", "optB88-vdW single point on a slab in our DFT code, with a search for lower electronic states, 10 runs (80 to 112 atoms): 60 to 243 s each on 16 vCPUs (AMD EPYC, Intel Xeon).", "RPBE single point on a slab in our DFT code, with a search for lower electronic states, 10 runs (80 to 112 atoms): 41 to 187 s each on 16 vCPUs (AMD EPYC, Intel Xeon).", "rev-vdW-DF2 force constants of an adsorbate by finite differences in our DFT code, 9 runs (82 to 112 atoms): 228 to 771 s each on 16 vCPUs (AMD EPYC, Intel Xeon)."]}